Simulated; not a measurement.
{"formula": "Zr3Ti2TaN6", "space_group": "C2/m", "property": "plasma frequency and Fermi velocity", "method": {"name": "r²SCAN", "program": "The DFT code and BoltzTraP2 26.3.1", "known_error": "In our tests on 28 metals, its plasma frequencies missed the measured ones by 13% in the median and were mostly too high, most of all in the magnets Fe and FeSn, at 1.7 and 2.6 times the measured."}, "notes": ["BoltzTraP2 interpolated the bands from 4069 irreducible k-points. The sums over the Fermi surface are at 300 K, without spin–orbit coupling. The plasma frequency is Drude's, unscreened. All electrons are taken to have one mean free path λ, which isn't calculated. Correlations that make electrons heavier are left out."], "structure": {"cell": {"a": 5.441, "b": 9.419, "c": 5.436, "beta": 109.48}, "sites": [["Zr", "2a", 0, 0, 0], ["Zr", "4g", 0, 0.3318, 0], ["Ti", "4h", 0, 0.1661, 0.5], ["Ta", "2d", 0, 0.5, 0.5], ["N", "4i", 0.2424, 0, 0.7343], ["N", "8j", 0.2455, 0.3321, 0.7326]], "relaxed_in": "r²SCAN", "starting_structure": "a calculated one from the Alexandria database"}, "values": {"plasma_frequency_eV": 7.42, "rms_fermi_velocity_1e5_m_per_s": 7.78, "resistivity_times_mean_free_path_1e-16_ohm_m2": 7.26, "lowest_plasma_frequency_eV": 7.29, "highest_plasma_frequency_eV": 7.66, "resistivity_times_mean_free_path_along_best_axis_1e-16_ohm_m2": 6.9, "resistivity_times_mean_free_path_along_worst_axis_1e-16_ohm_m2": 7.53}, "ground_state": {"method": "r²SCAN", "program": "dft", "energy_above_hull_meV_per_atom": 82, "magnetic_order": "none"}, "notes_on_the_results": {"notes": ["The plasma frequency is 7.66 eV at 20° from the normal to the ab plane, 7.31 along b and 7.29 at 20° from a, with a root mean square of 7.42. On their own k-mesh, these sums have 0.38 states per eV and atom at the Fermi level.", "The resistivity times λ is 6.90 × 10⁻¹⁶ Ω m² at 10° from [101], 7.39 at 10° from [10−1] and 7.53 along b, with a harmonic mean of 7.26."]}, "run_times": {"this_property": ["r²SCAN single point with band energies, 9 runs (12 atoms, 7×7×7 k-mesh): from 10 s (bands at 165 k-points) to 20 s (bands at 1,356 k-points) on 16 vCPUs (AMD EPYC), summing to 2.2 min.", "BoltzTraP2, band interpolation and Boltzmann transport, 3 runs (12 atoms, 7 bands): from 14 s (165 irreducible k-points) to 16 s (1,241 irreducible k-points) on 4 vCPUs (Intel Xeon), summing to 46 s.", "BoltzTraP2, band interpolation and Boltzmann transport (12 atoms, 7 bands, 4,069 irreducible k-points): 47 s on 32 vCPUs (AMD EPYC).", "Together these used 64 vCPU-minutes."]}}